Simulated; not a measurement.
{"formula": "Al2PuCmO6", "space_group": "Cm", "property": "magnetic ground state among collinear orders", "method": {"name": "r²SCAN", "program": "dft", "known_error": "On compounds of Ce, Yb and the actinides in our tests, it told rightly whether a magnet has a net moment or is an antiferromagnet in 29 of 41, and gave moments to 30 of 43 that have no magnetic order."}, "notes": ["The moments are spins alone, and a site's is that within a sphere whose radius is about 0.4 of its atom's shortest bond.", "The values with spin–orbit coupling rest on a further run, with no atom moved and the spins started along c. All the others leave it out. A small change in an actinide's spin doesn't show that the coupling matters little.", "Nearly all the compounds of Cm from which the hull is built are copies of like elements' compounds, so a missing competing phase is likelier than usual.", "A partly filled 5f shell has several states in r²SCAN, and a calculation can end in one that is up to 0.1 eV per atom above the lowest, with another gap and another ranking of the magnetic orders.", "The moments on plutonium are the spins alone, without the orbital moment, which opposes the spin and is usually as large or larger. The real moments on plutonium, and their order, may be quite different, or they may vanish. With five 5f electrons plutonium's real moment is about 1 μB at most, and with six it is zero, so a larger spin here doesn't mean a larger real moment.", "r²SCAN puts the filled 5f levels of plutonium too high and the empty ones too low, so the real gap may be much wider than r²SCAN's, as it was by 1.5 to 2 eV in our tests of three dioxides."], "caution": "Some of these results are doubtful; see the notes after them.", "values": {"magnetic_order": "ferrimagnetic", "kind_of_order_is_decided_in_this_method": true, "net_moment_μB_per_formula_unit": 2.0, "magnetisation_T": 0.22, "site_moments_μB": {"Pu": -4.46, "Cm": 6.45}, "with_spin_orbit": {"sizes_of_spin_moments_μB": {"Pu": 4.3, "Cm": 6.27}, "net_spin_moment_μB_per_formula_unit": 1.98}, "without_it_on_the_same_k_points": {"sizes_of_spin_moments_μB": {"Pu": 4.46, "Cm": 6.45}, "net_spin_moment_μB_per_formula_unit": 2.0}, "list_of_orders": [{"order": "the ground state's order (spins opposed in all of the Cm–Pu pairs at 3.70 Å, all at 3.73 Å, none of the Pu–Pu pairs at 5.27 Å, none of the Cm–Cm pairs at 5.27 Å and none of the Pu–Pu pairs at 5.32 Å)", "energy_meV_per_magnetic_atom": -11.8}, {"order": "spins opposed in all of the Cm–Pu pairs at 3.70 Å, none at 3.73 Å, all of the Pu–Pu pairs at 5.27 Å, all of the Cm–Cm pairs at 5.27 Å and half of the Pu–Pu pairs at 5.32 Å", "energy_meV_per_magnetic_atom": -7.1}, {"order": "spins opposed in none of the Cm–Pu pairs at 3.70 Å, all at 3.73 Å, all of the Pu–Pu pairs at 5.27 Å, all of the Cm–Cm pairs at 5.27 Å and half of the Pu–Pu pairs at 5.32 Å", "energy_meV_per_magnetic_atom": -6.6}, {"order": "parallel spins", "energy_meV_per_magnetic_atom": 0}]}, "structure": {"cell": {"a": 7.466, "b": 7.461, "c": 5.306, "beta": 134.39}, "sites": [["Al", "4b", 0, 0.2499, 0], ["Pu", "2a", 0.002, 0, 0.5011], ["Cm", "2a", 0.4962, 0, 0.4983], ["O", "2a", 0.5537, 0, 0.0264], ["O", "2a", 0.9428, 0, 0.9675], ["O", "4b", 0.2519, 0.2088, 1.0034], ["O", "4b", 0.251, 0.2333, 0.5001]], "relaxed_in": "r²SCAN", "starting_structure": "a guess, made by putting other elements into another crystal's structure, with its cell estimated from like compounds, by learned potentials and a fit to DFT's volumes"}, "ground_state": {"method": "r²SCAN", "program": "dft", "energy_above_hull_meV_per_atom": 5}, "notes_on_the_results": {"notes": ["By their coarse meshes of k-points, the list's energies can be several meV off.", "Spins are opposed in all of the Cm–Pu pairs at 3.70 Å and in all at 3.73 Å. The pairs that O bridges at over 140° are Cm–O–Cm at 5.28 to 5.34 Å (167 to 177°), all parallel; and Pu–O–Pu at 5.28 to 5.34 Å (166 to 176°), all parallel.", "This is the lowest state found from 12 collinear starts. The list's distances and energies, per Pu or Cm atom, are from rougher runs with fewer k-points, on the structure relaxed from parallel spins. With the two compared states relaxed and with the full k-points, this state lies 12.1 meV per Pu or Cm atom below parallel spins. The list leaves out further states, from −3.8 up."]}}